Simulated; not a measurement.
{"formula": "HfRuGa", "space_group": "P-62m", "property": "electric field gradients and quadrupole couplings", "method": {"name": "r²SCAN", "program": "dft", "known_error": "In our tests on 74 crystals, 83 quadrupole couplings of various elements lay typically 10% from the measured ones, and within 25% four times in five, though small ones can be far off."}, "notes": ["The gradients are for atoms at rest. Vzz is the tensor's principal value of largest size. A coupling is the size of eQVzz/h, for the isotope's tabulated quadrupole moment Q (Stone, IAEA, INDC(NDS)-0833, 2021). A site's number counts its element's sites in the structure's order.", "Spin–orbit coupling is left out, which can move the gradients at and beside Hf. In our tests it moved some heavy elements' by next to nothing, and Bi's in Bi₂Se₃ by over half."], "caution": "Some of these results are doubtful; see the notes after them.", "structure": {"cell": {"a": 7.262, "c": 3.248}, "sites": [["Hf", "3f", 0.3902, 0, 0], ["Ru", "1a", 0, 0, 0], ["Ru", "2d", "1/3", "2/3", 0.5], ["Ga", "3g", 0.7249, 0, 0.5]], "relaxed_in": "r²SCAN", "starting_structure": "a calculated one from the Alexandria database"}, "values": {"sites": {"Hf": {"Vzz_1e21_V_per_m2": 8.05, "asymmetry": 0.4, "isotope": "177Hf", "quadrupole_coupling_size_MHz": 656, "highest_NQR_line_MHz": 138}, "Ru1": {"Vzz_1e21_V_per_m2": 13.5, "asymmetry": 0.0, "isotope": "101Ru", "quadrupole_coupling_size_MHz": 150, "highest_NQR_line_MHz": 45.0}, "Ru2": {"Vzz_1e21_V_per_m2": 6.54, "asymmetry": 0.0, "isotope": "101Ru", "quadrupole_coupling_size_MHz": 72.8, "highest_NQR_line_MHz": 21.8}, "Ga": {"Vzz_1e21_V_per_m2": 4.98, "asymmetry": 0.45, "Vzz_axis": "along c", "isotope": "69Ga", "quadrupole_coupling_size_MHz": 20.6, "highest_NQR_line_MHz": 10.6}}}, "ground_state": {"method": "r²SCAN", "program": "dft", "energy_above_hull_meV_per_atom": 63, "magnetic_order": "none"}, "notes_on_the_results": {"notes": ["By Löwdin's projections, Ga's p orbital along the axis of Vzz holds 0.72 electrons, and the two across it 0.82 each on average. These counts move charge from anions to cations, so they compare only between sites with like neighbours, and to about 0.03 electron. In our tests an imbalance of under 0.2 electron followed the gradient poorly.", "At Hf, Ru1 and Ru2, a coarser mesh of k-points may change the gradient by up to a quarter, or by 0.04 × 10²¹ V/m² where it is small.", "The remaining notes are on the crystal's structure and ground state.", "The crystal lies 63 meV per atom above another structure of this formula, one built by analogy with a form of HfRuSi, in space group P-62m too but with its atoms arranged differently."]}, "run_times": {"this_property": ["r²SCAN single point with electric field gradients (9 atoms, 3,600 k-points): 48 s on 16 vCPUs (Intel Xeon).", "r²SCAN single point with electric field gradients (9 atoms, 1,620 k-points): 86 s on 4 vCPUs (Intel Xeon).", "r²SCAN single point (9 atoms, 735 k-points): 64 s on 4 vCPUs (Intel Xeon).", "Together these used 23 vCPU-minutes."]}}